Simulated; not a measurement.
{"formula": "SrCu6Si4", "space_group": "P-6m2", "property": "electric field gradients and quadrupole couplings", "method": {"name": "r²SCAN", "program": "dft", "known_error": "In our tests on 74 crystals, 83 quadrupole couplings of various elements lay typically 10% from the measured ones, and within 25% four times in five, though small ones can be far off."}, "notes": ["The gradients are for atoms at rest. Vzz is the tensor's principal value of largest size. A coupling is the size of eQVzz/h, for the isotope's tabulated quadrupole moment Q (Stone, IAEA, INDC(NDS)-0833, 2021). A site's number counts its element's sites in the structure's order."], "caution": "Some of these results are doubtful; see the notes after them.", "structure": {"cell": {"a": 6.793, "c": 3.946}, "sites": [["Sr", "1a", 0, 0, 0], ["Cu", "3j", 0.5373, 0.4627, 0], ["Cu", "3k", 0.2092, 0.7908, 0.5], ["Si", "1c", "1/3", "2/3", 0], ["Si", "3k", 0.7962, 0.2038, 0.5]], "relaxed_in": "r²SCAN", "starting_structure": "a calculated one from the Alexandria database"}, "values": {"sites": {"Sr": {"Vzz_1e21_V_per_m2": -2.42, "asymmetry": 0.0, "isotope": "87Sr", "quadrupole_coupling_size_MHz": 17.8, "highest_NQR_line_MHz": 2.97}, "Cu1": {"Vzz_1e21_V_per_m2": 2.17, "asymmetry": 0.01, "Vzz_axis": "along c", "isotope": "63Cu", "quadrupole_coupling_size_MHz": 11.6, "highest_NQR_line_MHz": 5.78}, "Cu2": {"Vzz_1e21_V_per_m2": -1.93, "asymmetry": 0.88, "Vzz_axis": "at right angles to c", "isotope": "63Cu", "quadrupole_coupling_size_MHz": 10.3, "highest_NQR_line_MHz": 5.75}, "Si1": {"Vzz_1e21_V_per_m2": -0.89, "asymmetry": 0.0}, "Si2": {"Vzz_1e21_V_per_m2": 1.4, "asymmetry": 0.55}}}, "ground_state": {"method": "r²SCAN", "program": "dft", "energy_above_hull_meV_per_atom": 129, "magnetic_order": "none"}, "notes_on_the_results": {"notes": ["At Cu1, a coarser mesh of k-points changes the gradient by 8%.", "At Cu2, a coarser mesh of k-points changes the gradient by 16%.", "By Löwdin's projections, Cu1's d orbitals hold 9.69 electrons, and dxy + dx²−y² − (dxz + dyz)/2 − dz² is +0.05, with z along the axis of Vzz; Cu2's d orbitals hold 9.71 electrons, and dxy + dx²−y² − (dxz + dyz)/2 − dz² is +0.02, with z along the axis of Vzz. These counts move charge from anions to cations, so they compare only between sites with like neighbours, and to about 0.03 electron. A positive imbalance makes Vzz more positive, but uneven p orbitals, which aren't counted, often outweigh it.", "At Sr, Si1 and Si2, a coarser mesh of k-points may change the gradient by up to a quarter, or by 0.04 × 10²¹ V/m² where it is small.", "Where the asymmetry is near 1, Vzz's sign and axis say little."]}, "run_times": {"this_property": ["r²SCAN single point with electric field gradients (11 atoms, 1,600 k-points): 11 s on 16 vCPUs (AMD EPYC).", "r²SCAN single point with electric field gradients (11 atoms, 832 k-points): 35 s on 4 vCPUs (Intel Xeon).", "r²SCAN single point (11 atoms, 832 k-points): 43 s on 4 vCPUs (Intel Xeon).", "Together these used 8.1 vCPU-minutes."]}}